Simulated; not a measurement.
{"formula": "RbVTe2", "space_group": "C2/c", "property": "magnetic ground state among collinear orders", "method": {"name": "r²SCAN+rVV10", "program": "dft", "known_error": "On metals of V to Ni other than oxides and halides in our tests, it told rightly whether a magnet has a net moment or is an antiferromagnet in 82 of 96, made strong magnets' net moments 14% too large on average, and gave moments to 13 of 22 that have no magnetic order. Its competing phases and elements may have used any of our builds. Put on one zero, their energies agreed within 0.13 meV per atom in nine of ten, but about one magnetic run in fifty ended in another state."}, "notes": ["The moments are spins alone, and a site's is that within a sphere whose radius is about 0.4 of its atom's shortest bond.", "The values with spin–orbit coupling rest on a further run, with no atom moved and the spins started along c. All the others leave it out.", "The polarisation is averaged over about 0.1 eV.", "r²SCAN+rVV10 can give a metal moments that are too large, or that the real one lacks, and can choose the wrong order."], "caution": "Some of these results are doubtful; see the notes after them.", "structure": {"cell": {"a": 7.854, "b": 12.972, "c": 6.3, "beta": 114.96}, "sites": [["Rb", "4e", 0, 0.1393, 0.25], ["V", "4e", 0, 0.4978, 0.25], ["Te", "8f", 0.2052, 0.3845, 0.1076]], "relaxed_in": "r²SCAN+rVV10", "starting_structure": "a calculated one, made by putting other elements into a structure from the Materials Project or the Crystallography Open Database and relaxing it with the learned potential PET-OMat"}, "values": {"magnetic_order": "ferromagnetic", "kind_of_order_is_decided_in_this_method": true, "net_moment_μB_per_formula_unit": 2.0, "magnetisation_T": 0.16, "site_moments_μB": {"V": 1.99, "Te": -0.1}, "spin_polarisation_at_fermi_level_percent": 100, "whole_band_gap_of_the_insulating_spin_eV": 1.58, "with_spin_orbit": {"sizes_of_spin_moments_μB": {"V": 1.99}, "net_spin_moment_μB_per_formula_unit": 2.01}, "without_it_on_the_same_k_points": {"sizes_of_spin_moments_μB": {"V": 1.99}, "net_spin_moment_μB_per_formula_unit": 2.0}, "list_of_orders": [{"order": "parallel spins", "energy_meV_per_magnetic_atom": 0}, {"order": "spins opposed in none of the V–V pairs at 3.15 Å, none at 7.12 Å and all at 7.50 Å", "energy_meV_per_magnetic_atom": 6.4}, {"order": "spins opposed in none of the V–V pairs at 3.15 Å, half at 7.12 Å and 1/4 at 7.50 Å", "energy_meV_per_magnetic_atom": 9.2}, {"order": "spins opposed in none of the V–V pairs at 3.15 Å, all at 7.12 Å and half at 7.50 Å", "energy_meV_per_magnetic_atom": 15.9}, {"order": "spins opposed in all of the V–V pairs at 3.15 Å, none at 7.12 Å and half at 7.50 Å (1.5 μB on V)", "energy_meV_per_magnetic_atom": 99}]}, "ground_state": {"method": "r²SCAN+rVV10", "program": "dft", "energy_above_hull_meV_per_atom": 59}, "notes_on_the_results": {"notes": ["By their coarse meshes of k-points, the list's energies can be several meV off.", "This is the lowest state found from 11 collinear starts. The list's distances and energies, per V, are from rougher runs with fewer k-points, on the structure relaxed from parallel spins. With the two compared states relaxed and with the full k-points, the best other state lies 5.7 meV per V higher. The list leaves out further states, from +62 up.", "It is a half-metal, with its gap in the minority spin.", "The ground state's bands, in r²SCAN+rVV10, touch or overlap only slightly, and that functional can close a real gap."]}}